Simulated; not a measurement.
{"formula": "TlAg2RhBr6", "space_group": "R-3", "property": "band gap", "method": {"name": "HSE06, without phonons or spin–orbit coupling, but for the values that name the coupling", "program": "dft", "known_error": "In our tests on 13 compounds of Ru, Rh or Os without moments, to which it gave under 2.3 eV, HSE06's gap was always wider than the measured one, by 0.35 eV on average."}, "notes": ["The change that spin–orbit coupling makes to the gap is from HSE06 made self-consistent with it.", "In our tests on five halides of Tl or Pb, HSE06's gap with the coupling was 0.4 to 1.0 eV narrower than the measured one.", "Coordinates of k are in the reciprocal axes of the conventional cell."], "values": {"band_gap_eV": 2.23, "gap_type": "indirect", "valence_top_at": "zone-boundary point k = (0, 0.5, 1)", "conduction_bottom_at": "zone-boundary point k = (0.5, 0, 0.5)", "least_direct_gap_eV": 2.45, "least_direct_gap_at": "zone-boundary point k = (0.5, 0, 0.5)", "band_gap_with_spin_orbit_eV": 2.18, "least_direct_gap_with_spin_orbit_eV": 2.39}, "structure": {"cell": {"a": 6.896, "c": 20.778}, "sites": [["Tl", "3a", 0, 0, 0], ["Ag", "6c", 0, 0, 0.1563], ["Rh", "3b", 0, 0, 0.5], ["Br", "18f", 0.028, 0.306, 0.4296]], "relaxed_in": "r²SCAN+rVV10", "starting_structure": "a calculated one from the Alexandria database"}, "ground_state": {"method": "r²SCAN+rVV10", "program": "dft", "energy_above_hull_meV_per_atom": 46, "band_gap_eV": 1.31, "band_gap_with_spin_orbit_eV": 1.27, "magnetic_order": "none"}, "run_times": {"this_property": ["HSE06 single point (10 atoms, 4×4×4 k-mesh): 16 s on 16 vCPUs (Intel Xeon).", "HSE06 single point with band energies (10 atoms, 16 k-points, bands at 1 k-point): 12 s on 16 vCPUs (Intel Xeon).", "HSE06+SOC single point with band energies (10 atoms, 16 k-points, bands at 1 k-point): 85 s on 16 vCPUs (Intel Xeon).", "Together these used 30 vCPU-minutes."]}}